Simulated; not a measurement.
{"formula": "GaVO4", "space_group": "Cmcm", "property": "core-level shift in X-ray photoemission", "of": {"line": "V 2p", "reference": "vanadium, in space group 229"}, "method": {"name": "r²SCAN without spin–orbit coupling, with a core electron taken out of one atom in a supercell of 96 atoms, and the valence electrons relaxed (ΔSCF). Our own script subtracts the reference crystal's result", "program": "VASP 6.6.1, with our DFT code and pydefect 0.10.1 for a charged supercell's images", "known_error": "In our tests on 16 lines of oxides with a gap, 11 shifts were 0.4 to 1.5 eV above the measured ones, by 1.1 on average, and the others, which were Ti's and those of the narrow-gap Bi₂O₂Se, were up to 0.8 below them."}, "notes": ["The hole leaves the supercell charged. The screening part includes a correction of +0.49 eV for its periodic images, with the electrons' permittivity of 4.0 to 4.4 that our DFT code gives in r²SCAN.", "Counted from the valence band's top, as the known error's measurements of such crystals are too, a shift tells as much of that top as of the atom's charge. Counted from the Fermi level, as most spectra are, the line would lie higher by up to that top's real distance from the conduction band. The top is r²SCAN's, whose error differs between kinds of state, so a small shift between two crystals with unlike tops may be the functional's.", "A positive shift is a higher binding energy than the reference's. The initial-state part is from the level's depth in the ground state, and the screening part is positive where the hole is screened less well than in the reference. Satellites, vibrations and surfaces are left out.", "The level's depth is from the crystal's own cell, and the screening part from two runs of the supercell with the same settings, with the hole and without. There the hole's atom is a species of its own, and the others may have softer PAW files.", "The reference was calculated at its measured structure.", "The remaining notes are on the crystal's structure and ground state.", "In our tests on thirteen oxides of pentavalent V, the gap in r²SCAN was from 13% narrower than the measured one to 30% wider, and more often wider."], "structure": {"cell": {"a": 5.576, "b": 8.194, "c": 6.017}, "sites": [["Ga", "4a", 0, 0, 0], ["V", "4c", 0, 0.3579, 0.25], ["O", "8f", 0, 0.238, 0.0297], ["O", "8g", 0.2338, 0.9794, 0.25]], "relaxed_in": "r²SCAN", "starting_structure": "a calculated one from the Alexandria database"}, "values": {"binding_energy_from_the_valence_band_top_eV": 514.36, "binding_energy_shift_eV": 2.26, "initial_state_part_eV": 0.25, "screening_part_eV": 2.01, "counted_from": "the valence band's top", "reference_counted_from": "the Fermi level"}, "ground_state": {"method": "r²SCAN", "program": "our DFT code", "energy_above_hull_meV_per_atom": 0, "magnetic_order": "none"}, "run_times": {"this_property": ["Our DFT code, r²SCAN DFPT permittivity and Born charges with their ground state (12 atoms, 60 k-points, further k-points of its own for the field's response): 5 s on 16 vCPUs (AMD EPYC).", "pydefect, image-charge correction: 2 s on 4 vCPUs (Intel Xeon).", "Its runs, timed or not, include those on its reference."]}}